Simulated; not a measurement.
{"formula": "V2W5Cr", "space_group": "Pbam", "property": "electric field gradients and quadrupole couplings", "method": {"name": "r²SCAN", "program": "dft", "known_error": "In our tests on 74 crystals, none a known magnet or with a U, 83 quadrupole couplings lay typically 10% from the measured ones, but small ones can be far off, and in four salts with nearly degenerate d orbitals Fe's Mössbauer splittings were mostly 1.6 to 3 times too large."}, "notes": ["The gradients are for atoms at rest. Vzz is the tensor's principal value of largest size. A coupling is the size of eQVzz/h, for the isotope's tabulated quadrupole moment Q (Stone, IAEA, INDC(NDS)-0833, 2021). A site's number counts its element's sites in the structure's order.", "Spin–orbit coupling is left out, which can move the gradients at and beside W. In our tests it moved some heavy elements' by next to nothing, and Bi's in Bi₂Se₃ by over half.", "We haven't compared a gradient at W1, W2 and W3 with measurement, so the known error doesn't cover it.", "The gradients are those of the magnetic state, whose order, uneven filling of the orbitals or slight distortion can give a site a gradient or an asymmetry that the structure's symmetry forbids. Where it makes a site's atoms differ, the largest is given. An NQR line leaves out the hyperfine field of that order, which would split it.", "The remaining notes are on the crystal's structure and ground state.", "r²SCAN puts the magnetic metals Cr, Fe and Co too low in energy beside many of their compounds, so one that has been made can seem unstable, most of all where that element is among its competing phases."], "caution": "Some of these results are doubtful; see the notes after them.", "structure": {"cell": {"a": 6.177, "b": 12.342, "c": 3.096}, "sites": [["V", "4g", 0.2488, 0.1239, 0], ["W", "2b", 0, 0, 0.5], ["W", "4g", 0.2404, 0.378, 0], ["W", "4h", 0.0062, 0.7496, 0.5], ["Cr", "2d", 0, 0.5, 0.5]], "relaxed_in": "r²SCAN", "starting_structure": "a calculated one from the Alexandria database"}, "values": {"sites": {"V": {"Vzz_1e21_V_per_m2": 0.82, "asymmetry": 0.81, "Vzz_axis": "at 90° to its shortest bond (to W)", "isotope": "51V", "quadrupole_coupling_size_MHz": 1.03, "highest_NQR_line_MHz": 0.205}, "W1": {"Vzz_1e21_V_per_m2": 8.22, "asymmetry": 0.61}, "W2": {"Vzz_1e21_V_per_m2": -2.88, "asymmetry": 0.92}, "W3": {"Vzz_1e21_V_per_m2": 6.9, "asymmetry": 0.78}, "Cr": {"Vzz_1e21_V_per_m2": -1.2, "asymmetry": 0.55, "isotope": "53Cr", "quadrupole_coupling_size_MHz": 4.37, "highest_NQR_line_MHz": 2.29}}}, "ground_state": {"method": "r²SCAN", "program": "dft", "energy_above_hull_meV_per_atom": 67, "magnetic_order": "antiferromagnetic"}, "notes_on_the_results": {"notes": ["At V, a coarser mesh of k-points changes the gradient by 9%.", "By Löwdin's projections, V's d orbitals hold 3.91 electrons, and dxy + dx²−y² − (dxz + dyz)/2 − dz² is +0.06, with z along the axis of Vzz. These counts move charge from anions to cations, so they compare only between sites with like neighbours, and to about 0.03 electron. A positive imbalance makes Vzz more positive, but uneven p orbitals, which aren't counted, often outweigh it.", "At W1, W2, W3 and Cr, a coarser mesh of k-points may change the gradient by up to a quarter, or by 0.04 × 10²¹ V/m² where it is small.", "Where the asymmetry is near 1, Vzz's sign and axis say little.", "The remaining notes are on the crystal's structure and ground state.", "DFT often gives a metal weak moments that the real one lacks, so this one's may not be real."]}, "run_times": {"this_property": ["r²SCAN single point with electric field gradients, 2 runs (16 atoms, spin-polarised): 2.6 min (360 k-points) and 5.9 min (840 k-points) on 16 vCPUs (Intel Xeon).", "r²SCAN single point (16 atoms, 360 k-points, spin-polarised): 4.2 min on 16 vCPUs (Intel Xeon).", "Together these used 3.4 vCPU-hours."]}}